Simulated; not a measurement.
{"property": "migration barrier of a dopant or an impurity", "host": "In2O3", "host_structure": "bixbyite", "guest": "Al", "defect": "interstitial Al", "charge": 3, "unpaired_electrons": 0, "choice_of_charge": "A rough first look in r²SCAN tried the charges +3 and +1, and set aside +1, for which it had no lowest form that held its carriers. This one was taken as the only one left. It needn't be the stable one at a given Fermi level.", "definition": "The highest point of the lowest path that was found on which the guest can travel without end in at least one direction, counted from the defect's lowest form (a form is a relaxed local minimum), at a fixed charge and spin. As for diffusion in equilibrium, the path needn't pass through that form, though a guest that starts there has to get out of it first. The guest may take a host atom's site while that atom stays beside it (within 3.3 Å for the lowest form, unless the path has a lower one, and about 4.7 Å on the way, or 0.3 Å more in the larger cell). It leaves out the energy to form the defect, and any trapping at others.", "method": "Plane-wave PAW DFT in our DFT code, on the host's r²SCAN lattice, with the supercell fixed and all atoms free. Forms were relaxed from many starts and joined by climbing-image elastic bands, in r²SCAN at 420 eV, in 80 sites with one mean-value k-point. The search then went on from its low forms and hops in 320 sites with one mean-value k-point. In all it took 97 relaxations and 49 bands in r²SCAN. r²SCAN's barrier is from single points on the deciding structures, at 520 eV with 2×2×2 k-points. HSE06's adds to each of those the change from r²SCAN to HSE06 in the 80-site cell, where both relaxed the forms and the bands. HSE06 had no search of its own. The barrier has no spin polarisation. Single points at 420 eV, with the searches' k-points, then tested the lowest form and the highest saddle against r²SCAN's triplet and, if that lay under 2.5 eV above, against a start with opposite spins. Warnings about magnetism can come from those. A charged cell has a uniform background, and no correction, which would nearly cancel in a barrier. There is no zero-point, thermal, spin–orbit or added dispersion term.", "known_errors": "Against measured barriers of interstitials, r²SCAN missed 13 in covalent semiconductors, mostly silicon, by 0.11 eV on average (at worst 0.75 too low); 5 of H, Li and He in TiO₂, SnO₂ and In₂O₃ by 0.42 eV on average (at worst 1.15 too low); and 10 loosely measured ones, most in nitrides, by 0.43 eV on average (at worst 1.15 too low). HSE06 did about as well. None was of a halogen or in HfO₂, ZrO₂ or Al₂O₃, and a measured barrier can include trapping or be along a harder direction. The search can miss a lower form or path. A second one, with other random starts and twice the effort, moved 3 of 97 barriers by over 0.1 eV. VASP, on the same structures, came within 0.02 eV of 18 r²SCAN barriers of closed-shell defects in hosts with a gap, on average, and 0.11 at worst.", "migration_barrier_eV": {"r2SCAN": 1.59, "HSE06": 1.75}, "r2SCAN_barrier_is_for_travel": "in all three dimensions", "directions": {"about": "These are r²SCAN's as relaxed, and those by extent count from form A. Directions and planes are in the conventional cell, and stand for their equivalents, which together may span more dimensions than one path does. All but the lowest had a lighter search, and so are upper bounds.", "r2SCAN_barriers_by_extent_of_travel_eV": {"in all three dimensions": 1.59}}, "path": {"about": "Structures and energies here are r²SCAN's as relaxed, before the final single points, and energies count from form A. A letter stands for all of a form's copies by symmetry, and a hop may be taken either way. Up to five of the lowest forms are listed, with those on the path. Other atoms than those named may lie well off their sites.", "forms": {"A": {"r2SCAN_energy_eV": 0.0, "is": "Al between the sites. Nearest to the guest are 4 O at 1.73 to 1.77 Å."}, "B": {"r2SCAN_energy_eV": 0.61, "is": "Al between the sites. Nearest to the guest are 6 O at 1.92 to 2.07 Å."}, "C": {"r2SCAN_energy_eV": 0.83, "is": "Al between the sites. Nearest to the guest are 6 O at 1.95 Å."}, "D": {"r2SCAN_energy_eV": 0.88, "is": "Al 0.6 Å from a site of In, with a displaced In atom 2.8 Å from it. Nearest to the guest are 4 O at 1.78 to 1.84 Å."}, "E": {"r2SCAN_energy_eV": 0.9, "is": "Al 0.8 Å from a site of In, with a displaced In atom 2.8 Å from it. Nearest to the guest are 4 O at 1.78 to 1.93 Å."}}, "hops": [{"hop": 1, "between": ["A", "B"], "largest_moves": "Al by 2.0 Å", "r2SCAN_energies_along_it_eV": [0.0, 0.59, 1.59, 1.19, 0.66, 0.61], "is_the_highest": true}], "a_sequence_of_hops_that_repeats": [1, 1], "at_the_highest_saddle": "Nearest to the guest are 3 O at 1.69 to 1.71 Å."}, "r2SCAN_as_relaxed_by_sites_in_the_supercell_eV": {"80": 1.63, "320": 1.59, "80, for the larger cell's form and saddle": 1.63}, "structures": {"about": "The cells are the host's r²SCAN ones. The atoms are those within 4.5 Å of the guest, in Å from it, as r²SCAN relaxed them. The saddle needn't lie beside the lowest form.", "space_group": "Ia-3 (206)", "conventional_cell_ang": [[10.157, 0.0, 0.0], [0.0, 10.157, 0.0], [0.0, 0.0, 10.157]], "supercell_ang": [[-10.157, 10.157, 10.157], [10.157, -10.157, 10.157], [10.157, 10.157, -10.157]], "lowest_form": ["Al 0.00 0.00 0.00", "O 0.93 -1.01 -1.05", "O -0.93 -1.00 1.05", "O 1.10 0.98 0.97", "O -1.10 0.99 -0.97", "In 0.00 2.73 0.00", "O 1.40 1.79 -1.57", "O -1.40 1.79 1.57", "In 0.00 -2.79 0.00", "In 2.76 0.46 -0.40", "In -2.76 0.46 0.40", "In 0.10 0.50 -2.78", "In -0.10 0.50 2.78", "O -1.30 -0.98 -3.51", "O 1.30 -0.98 3.51", "O -1.34 -3.29 -1.59", "O 1.34 -3.29 1.59", "O -3.67 -0.53 -1.19", "O 3.67 -0.53 1.20", "In 2.23 -2.20 -2.56", "In -2.23 -2.20 2.56", "O 3.73 -1.03 -1.59", "O -3.73 -1.03 1.59", "O 1.49 -0.61 -3.88", "O -1.49 -0.61 3.88", "O -1.46 -3.76 1.22", "O 1.46 -3.76 -1.22", "O -1.04 4.05 -1.18", "O 1.04 4.05 1.18", "In -2.86 -2.12 -2.54", "In 2.86 -2.12 2.54", "O -1.02 1.83 -3.93", "O 1.02 1.83 3.93"], "highest_saddle": ["Al 0.00 0.00 0.00", "O -1.49 -0.66 -0.45", "O 0.71 1.45 -0.52", "O 0.44 -0.63 1.52", "In -0.62 -2.52 0.72", "In 2.32 0.90 1.09", "In -0.78 1.05 -2.39", "O 0.70 -0.55 -2.76", "O -1.84 1.65 1.74", "O -1.90 2.15 -0.99", "O 0.77 -2.86 -0.90", "In -0.54 3.00 0.63", "O 3.10 -0.17 -0.53", "O 0.91 2.14 2.15", "In -3.17 0.79 0.29", "In -0.50 0.79 3.21", "In 2.33 -1.77 -1.91", "In -2.77 -1.84 -1.92", "O -2.08 -0.26 -3.30", "O 3.21 -0.66 2.25", "O 0.92 -3.40 1.89", "O -2.03 -3.42 -0.57", "In 1.72 -1.84 3.20", "O 0.52 2.24 -3.42", "O -1.91 -2.99 2.29", "In 1.75 3.44 -2.03", "O -4.23 -0.66 -0.93", "O 0.49 4.38 -0.54"]}, "warnings_in_any_run_including_those_set_aside": {"cutoff_below_recommended": "The cutoff of 420 eV is below the recommended 500 eV.", "neb_end_point": "The last end point is at least 0.116 eV higher than another geometry on the same side of the energy maximum, so the barrier from this end point is underestimated.", "barrier_in_doubt": "The path is highest at an end point, so it has no barrier, to the accuracy of force_tolerance.", "lost_moment": "An atom or the cell lost its initial magnetic moment."}, "run_times": ["a first look at one charge, with several r²SCAN relaxations side by side, in our DFT code (81 atoms): 131 s on 16 vCPUs (AMD EPYC).", "a stretch of the search, which is many r²SCAN relaxations and elastic bands, in our DFT code, 2 runs (81 atoms): 1,335 to 3,382 s each on 16 vCPUs (AMD EPYC).", "r²SCAN single point, in our DFT code, 2 runs (81 atoms): 18 to 20 s each on 16 vCPUs (AMD EPYC).", "a stretch of the search, which is many r²SCAN relaxations and elastic bands, in our DFT code (321 atoms): 2,531 s on 32 vCPUs (AMD EPYC).", "r²SCAN single point, at the higher cutoff and on the finer mesh, in our DFT code, 2 runs (321 atoms): 481 to 546 s each on 16 vCPUs (AMD EPYC).", "relaxations in r²SCAN and then in HSE06, in our DFT code (81 atoms): 93 s on 16 vCPUs (AMD EPYC).", "elastic bands in r²SCAN and then in HSE06, with their ends' relaxations, in our DFT code (81 atoms): 324 s on 16 vCPUs (AMD EPYC).", "HSE06 single point, in our DFT code (81 atoms): 55 s on 16 vCPUs (AMD EPYC).", "r²SCAN single points that test a closed shell against spin-polarised states, in our DFT code (321 atoms): 594 s on 32 vCPUs (AMD EPYC).", "r²SCAN single points that test a closed shell against spin-polarised states, in our DFT code (81 atoms): 49 s on 16 vCPUs (AMD EPYC).", "r²SCAN and HSE06 single points that test a closed shell against spin-polarised states, in our DFT code (81 atoms): 235 s on 16 vCPUs (AMD EPYC)."]}